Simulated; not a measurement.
{"step": "SiCl2OC(CH3)(CHC(CH3)(O))* → SiClOC(CH3)(CHC(CH3)(O))* + Cl*", "face": "IrSi(011)", "about": "Part of a network of reactions for the thermal atomic layer deposition of IrSi on itself. The slab was cut from the crystal at rev-vdW-DF2's lattice (a = 5.556, b = 3.295, c = 6.265 Å), and is 7.4 Å thick, with its lowest 50% of atoms held and Si outermost. In rev-vdW-DF2 it had the lowest surface energy, by only 1 to 3%, of 38 endings of 9 low-index faces that aren't polar, each in its smallest cell, at chemical potentials midway between those of the film's equilibria with its two neighbouring solids. In rev-vdW-DF2's tests of this slab with Cl, CO and an adatom, a finer k-mesh than the energies' moved an energy of adsorption by up to 0.03 eV (1.6%), and more held layers by 0.07 eV (4.1%), where the percentages are of those energies' mean size.", "method": "Plane-wave PAW DFT in our DFT code. rev-vdW-DF2 made the structures and vibrations, from starts that learned potentials proposed, and r²SCAN+rVV10, optB88-vdW and RPBE are single points on those structures. optB88-vdW is close kin to rev-vdW-DF2, so their agreement shows little, and RPBE has no dispersion, so it binds large fragments too weakly. A star marks what is adsorbed. Each fragment is alone in its cell on a clean face, where a film that grows is crowded and rough. Energies are electronic, with no zero-point energy unless they say so. The slab is Ir48Si48, with its lowest 48 atoms held, in a cell of 1.57 nm² by 25 Å, with a dipole correction. Its k-mesh is 2×2 shifted for structures and 2×2 shifted for energies, which are extrapolated from a Gaussian smearing of 0.2 eV. Each energy had a search for lower electronic states. rev-vdW-DF2's also tested for a magnet, and the other methods have spin only where it found one. Wavenumbers are with the slab held still, so by the reduced mass the stretch of a bond to one of its atoms is too low, by up to about half where that atom is much the lighter. Reactants and products are each at their lowest found, and apart, from runs that aren't among those timed here. Atoms count as bonded within 1.22 times the sum of their covalent radii plus 0.1 Å, and hollows of different stacking aren't told apart.", "search": "The learned potential PET-MAD began 18 scans and 40 guesses with the bonds half made, and refined the lowest, which it also tried at 24 other places. Another learned potential climbed from 32 copies of the lowest tops. DFT tried 3 of the lowest paths, and a lower one may exist. Moves between sites and conformers are taken to be faster than the step. One calculator jumped between all these structures, which is the likely cause of any warning on its trajectory's energy.", "known_errors": ["Against 15 barriers of small molecules on Ru, Rh, Ir and NiAl, derived from measurements (three are those of functionals that match molecular beams, one of them RPBE), the mean absolute error was 0.41 eV (46% of the mean size) in rev-vdW-DF2, 0.50 (55%) in r²SCAN+rVV10, 0.35 (39%) in optB88-vdW and 0.16 (18%) in RPBE. On average rev-vdW-DF2 put the 7 from the gas 0.56 eV (77%) too low, the 5 splittings on the surface 0.29 eV (31%) too low and the 3 recombinations 0.28 eV (22%) too high. In rev-vdW-DF2, 29 differences between them of over 0.2 eV (0.87 on average) were 58% off, and 86% had the right sign. So rev-vdW-DF2 missed our pass mark (0.2 eV and 25%, with differences under 50% off and 85% right in sign). RPBE met it. Trends between faces are barely tested. No measured case had a halogen, a precursor or a large ligand, or was on Mo or a silicide.", "A random 162 steps were searched again on PET-MAD alone, about three times as hard and from another seed. In rev-vdW-DF2 its top was over 0.1 eV lower (about 14% of a typical barrier) in 24, and that much higher in 11. Only 10 of the lower ones were converged saddles that lead to the products, and those were at most 0.5 eV lower.", "As a test of the program alone, VASP made r²SCAN+rVV10 single points on the same structures for 1099 steps of smaller fragments without spin. Its barriers differed from our DFT code's by a mean 0.004 eV (0.6% of their mean size), and by at most 0.03."], "outcome": "The top is a saddle that was converged on DFT's forces, with a negative curvature along its mode. DFT relaxations from its two sides gave the structures before and after it. Those could stop at 0.05 eV/Å, so either may be a shelf and no true minimum.", "top_above_the_reactants_eV": {"rev-vdW-DF2": 0.13, "r²SCAN+rVV10": 0.17, "optB88-vdW": 0.17, "RPBE": 0.22, "range": "0.09 eV, 52% of their mean size (0.04 eV without RPBE)"}, "reaction_energy_eV": {"rev-vdW-DF2": -1.0, "r²SCAN+rVV10": -1.13, "optB88-vdW": -0.94, "RPBE": -1.02, "range": "0.19 eV, 19% of their mean size (0.19 eV without RPBE)", "signs": "agree"}, "rates": {"about": "By transition-state theory, at kT/h over the highest in free energy of the top and the two sides, with no tunnelling, diffusion or count of equivalent paths. Where two fragments meet, a constant is per site, and is to be multiplied by both coverages. The adsorbate's atoms vibrate harmonically on a rigid slab, with imaginary modes and those under 50 cm⁻¹ raised to that, which understates the entropy of what is loosely bound.", "°C": [200, 300, 400], "forward": {"rev-vdW-DF2_zero_point_change_to_the_top_eV": -0.02, "rev-vdW-DF2_prefactor_over_the_top_at_300_°C_per_s": "3.9e+12", "log10_rate_constant_per_s": {"rev-vdW-DF2": [11.4, 11.6, 11.8], "r²SCAN+rVV10": [10.9, 11.3, 11.5], "optB88-vdW": [11.0, 11.3, 11.5], "RPBE": [10.4, 10.8, 11.1], "range": [1.0, 0.8, 0.7], "range_without_RPBE": [0.5, 0.3, 0.3]}}, "backward": {"rev-vdW-DF2_zero_point_change_to_the_top_eV": -0.01, "rev-vdW-DF2_prefactor_over_the_top_at_300_°C_per_s": "2.2e+12", "log10_rate_constant_per_s": {"rev-vdW-DF2": [0.4, 2.5, 4.0], "r²SCAN+rVV10": [-1.4, 1.0, 2.7], "optB88-vdW": [0.7, 2.7, 4.2], "RPBE": [-0.7, 1.6, 3.2], "range": [2.1, 1.7, 1.5], "range_without_RPBE": [2.1, 1.7, 1.5]}}}, "in_rev-vdW-DF2": {"apart": {"SiCl2OC(CH3)(CHC(CH3)(O))*": "O to 1 Si; C to 1 Si; Si to 1 Ir and 1 Si; Cl to 1 Si", "SiClOC(CH3)(CHC(CH3)(O))*": "O to 1 Si; C to 1 Si; Si to 2 Ir", "Cl*": "Cl to 1 Si"}, "along_the_path": {"before": {"eV_against_the_top_on_the_structures_mesh": -0.04, "parting_Si15–Cl16_Å": 2.32, "bonded": "O to 1 Si; C to 1 Si; Si to 1 Ir; Cl to 1 Si"}, "top": {"eV_against_the_top_on_the_structures_mesh": 0.0, "parting_Si15–Cl16_Å": 2.68, "bonded": "O to 1 Si; C to 1 Si; Si to 2 Ir; Cl to 1 Si"}, "after": {"eV_against_the_top_on_the_structures_mesh": -0.19, "parting_Si15–Cl16_Å": 3.66, "bonded": "O to 1 Si; C to 1 Si; Si to 2 Ir; Cl to 1 Si"}}, "at_the_top": {"bonds_to_the_slab_Å": {"O6–Si(s)": [1.7], "C9–Si(s)": [2.03], "Si15–Ir(s)": [2.3, 2.83], "Cl16–Si(s)": [2.22]}, "own_bonds_Å": {"C1–C5": 1.49, "C5–O6": 1.39, "C5–C7": 1.35, "C7–C9": 1.48, "C9–C10": 1.52, "C9–O14": 1.45, "O14–Si15": 1.65, "Si15–Cl16": 2.68, "Si15–Cl17": 2.07}, "bader_charge_e": -1.27, "bader_charges_e": {"C1": 0.03, "C5": 0.46, "O6": -1.32, "C7": -0.05, "C9": -0.04, "C10": 0.04, "O14": -1.31, "Si15": 2.16, "Cl16": -0.68, "Cl17": -0.72}, "work_function_eV": {"clean": 4.95, "with_it": 4.97}, "d_band_centre_of_the_bonded_atoms_when_clean_eV": -2.11, "largest_move_of_a_slab_atom_Å": 0.25, "wavenumbers_cm-1": "28i 63 66 83 104 121 123 126 151 180 204 223 228 263 285 302 327 349 393 463 479 486 536 595 643 734 796 819 906 946 985 1008 1034 1053 1149 1221 1314 1354 1357 1410 1418 1434 1440 1595 2899 2935 2953 2982 3005 3023 3070", "structure_Å": "C1 0.00 0.00 3.12; H2 0.56 0.77 3.68; H3 -0.58 0.53 2.34; H4 -0.69 -0.51 3.80; C5 0.97 -0.93 2.48; O6 2.02 -0.25 1.86; C7 0.93 -2.27 2.31; H8 1.85 -2.71 1.90; C9 -0.24 -3.18 2.22; C10 -1.49 -2.93 3.05; H11 -1.96 -1.97 2.78; H12 -1.26 -2.93 4.12; H13 -2.22 -3.73 2.84; O14 0.20 -4.53 2.50; Si15 0.72 -5.64 1.40; Cl16 3.29 -5.40 2.14; Cl17 0.50 -7.38 2.50; Si(s) 1.93 -0.35 0.17; Si(s) -0.60 -2.95 0.24; Ir(s) 0.04 -5.18 -0.75; Ir(s) 2.06 -7.10 -0.62; Si(s) 4.03 -5.90 0.11"}}, "run_times": ["a search for a fragment's poses with the learned potential PET-MAD (113 atoms): 1,354 s on 16 vCPUs (Intel Xeon).", "a search for a step's saddles with the learned potential PET-MAD (113 atoms): 1,806 s on 16 vCPUs (AMD EPYC).", "rev-vdW-DF2 search for a saddle and its ends in our DFT code, with the learned potential PET-MAD choosing the steps (113 atoms): 807 s on 16 vCPUs (AMD EPYC).", "rev-vdW-DF2 relaxation of a slab in our DFT code (96 atoms): 55 s on 16 vCPUs (AMD EPYC).", "rev-vdW-DF2 single point on a slab in our DFT code, with a search for lower electronic states, 3 runs (96 to 113 atoms): 29 to 336 s each on 16 vCPUs (AMD EPYC).", "r²SCAN+rVV10 single point on a slab in our DFT code, with a search for lower electronic states, 2 runs (96 to 113 atoms): 116 to 255 s each on 16 vCPUs (AMD EPYC, Intel Xeon).", "optB88-vdW single point on a slab in our DFT code, with a search for lower electronic states, 2 runs (96 to 113 atoms): 31 to 48 s each on 16 vCPUs (AMD EPYC).", "RPBE single point on a slab in our DFT code, with a search for lower electronic states, 2 runs (96 to 113 atoms): 21 to 32 s each on 16 vCPUs (AMD EPYC).", "searches for saddles and their ends with a learned potential, and not DFT (113 atoms): 10 s on one shared H100.", "rev-vdW-DF2 force constants of an adsorbate by finite differences in our DFT code, 3 runs (113 atoms): 875 to 2,470 s each on 16 vCPUs (AMD EPYC, Intel Xeon)."]}